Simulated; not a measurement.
{"formula": "SrZn2Sb2", "space_group": "P-3m1", "property": "surface energy and work function", "of": {"face": "(1 0 -1 1)", "termination": "Zn, with Sb at 0.82 Å beneath it as cut"}, "method": {"name": "r²SCAN+rVV10 on a slab", "program": "dft", "known_error": "In our r²SCAN tests, work functions were 0.2 eV too low on average and up to 0.7 (37 faces of 16 crystals), and five elements' mean surface energies within 21% of measurement; compounds' are untested."}, "notes": ["The surface stress is rough: in our test on one face of a metal, it went from 0.8 to 1.9 N/m with the mesh and the thickness.", "The cut breaks 5.2 Sr–Sb (3.32 Å) and 5.2 Zn–Sb (2.69 Å) bonds per nm², besides 10.4 Sr–Zn (3.83 Å) and 2.6 Zn–Zn (3.30 Å) contacts, for the two new faces together.", "The slab is bare and stoichiometric. A learned potential (PET-OMat) chose its cut and starting positions, from which r²SCAN+rVV10 relaxed it. A reconstruction may have been missed, and no other thickness was tried.", "The values leave out spin–orbit coupling."], "caution": "Some of these results are doubtful; see the notes after them.", "structure": {"cell": {"a": 4.486, "c": 7.684}, "sites": [["Sr", "1a", 0, 0, 0], ["Zn", "2d", "1/3", "2/3", 0.3669], ["Sb", "2d", "1/3", "2/3", 0.729]], "relaxed_in": "r²SCAN+rVV10", "starting_structure": "a measured one from the Crystallography Open Database", "slab": {"atoms": 25, "thickness_A": 17.3, "surface_cell": {"a": 4.49, "b": 8.9, "gamma": 75.4}}}, "values": {"surface_energy_J_per_m2": 0.46, "work_function_eV": null, "tensile_surface_stress_averaged_over_directions_N_per_m": 0.1, "outer_atoms_move_out_from_slab_middle_A": {"Zn": -0.77}}, "ground_state": {"method": "r²SCAN+rVV10", "program": "dft", "energy_above_hull_meV_per_atom": 0, "magnetic_order": "none"}, "notes_on_the_results": {"notes": ["The crystal has next to no gap, but the slab has one of 0.49 eV, and its Fermi level is taken at the middle of that. So its levels are unreliable, and aren't given as values.", "The remaining notes are on the crystal's structure and ground state.", "Learned potentials relaxed some other structures of this formula and put them higher, and DFT didn't calculate them, so one may still be lower.", "The ground state's bands, in r²SCAN+rVV10, touch or overlap only slightly, and that functional can close a real gap."]}, "run_times": {"this_property": ["The learned potential PET-OMat, first guess at the structure, which DFT may not use (5 atoms): 13 s on 4 vCPUs (AMD EPYC).", "The learned potential PET-OMat, screening and relaxations of candidate slabs, 3 runs (at most 112 atoms): from 30 s (1 face) to 3.0 min (12 faces) on 16 vCPUs (AMD EPYC), summing to 4.4 min.", "r²SCAN+rVV10 relaxation in a fixed cell, 3 runs (cell with vacuum): from 7 s (10 atoms, 81 k-points, 4 steps) to 94 s (40 atoms, 25 k-points, 8 steps) on 16 vCPUs (AMD EPYC), summing to 2.7 min.", "r²SCAN+rVV10 single point, 2 runs: 16 s (5 atoms, 1,521 k-points) and 20 s (10 atoms, 169 k-points, cell with vacuum) on 4 vCPUs (AMD EPYC).", "r²SCAN+rVV10 single point, 4 runs: from 20 s (5 atoms, 1,729 k-points) to 75 s (40 atoms, 56 k-points, cell with vacuum) on 16 vCPUs (AMD EPYC), summing to 3.2 min.", "r²SCAN+rVV10 single point with band energies, 3 runs (cell with vacuum): from 11 s (10 atoms, 169 k-points, bands at 16 k-points) to 1.7 min (40 atoms, 56 k-points, bands at 16 k-points) on 16 vCPUs (AMD EPYC), summing to 3.5 min.", "Together these used 3.7 vCPU-hours.", "These runs were for 3 cuts of its faces together."]}}